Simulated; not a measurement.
{"series": "Si on Li's site in different crystals", "what_changes": "the host, in order of its band gap", "about": "These values are gathered from the members' own records, and the series may have further members that aren't given here. A pair of members is compared in the methods that have both. The methods disagree on it if two put it in opposite orders, each by more than any stated margin, and it's otherwise too close to tell if one is within that margin. Signs are counted likewise. A percentage is null where the mean size is within the margin. Agreement between methods doesn't show that they're right.", "quantities": [{"quantity": "formation energy from the elements at 0 K, with the Fermi level in mid-gap, in eV", "methods_and_checks": ["The guest comes from its element at 0 K, and any atom that it replaces returns to its own, so no compound limits their chemical potentials. The Fermi level is in the middle of HSE06's gap, and each method has its own lowest charge there. The elements have r²SCAN's structures and magnetic orders in each method, but for weak moments and moves worth under 0.05 eV, and any change that r²SCAN found in a larger supercell is added in each. Unless it's noted otherwise, the r²SCAN and rev-vdW-DF2 values are VASP's, shifted by our DFT code's difference from it on single points in r²SCAN. The HSE06 value comes from the same code and supercells as its levels, with no dispersion forces. The rev-vdW-DF2 value comes from single points in VASP on r²SCAN's structures and spins, at each charge within 0.5 eV of the lowest in r²SCAN. HSE06's and rev-vdW-DF2's formation energies haven't been checked against measurements."], "members": [{"member": "LiNbO3 (R3c)", "r²SCAN": -2.83, "HSE06": -2.83, "rev-vdW-DF2": -2.51}, {"member": "LiTaO3 (R3c)", "r²SCAN": -1.79, "HSE06": -2.04, "rev-vdW-DF2": -1.62}], "agreement": {"margin": 0.1, "all methods": {"on_each_member's_sign": {"agree": 2, "disagree": 0}, "on_each_pair's_order": {"agree": 1, "disagree": 0}}, "HSE06 against r²SCAN": {"on_each_member's_sign": {"agree": 2, "disagree": 0}, "on_each_pair's_order": {"agree": 1, "disagree": 0}, "mean_difference": -0.125, "mean_absolute_difference_as_percent_of_the_mean_size": 5.4, "mean_absolute_difference_in_changes_between_members_as_percent_of_their_mean_size": 24.0}, "rev-vdW-DF2 against r²SCAN": {"on_each_member's_sign": {"agree": 2, "disagree": 0}, "on_each_pair's_order": {"agree": 1, "disagree": 0}, "mean_difference": 0.245, "mean_absolute_difference_as_percent_of_the_mean_size": 10.6, "mean_absolute_difference_in_changes_between_members_as_percent_of_their_mean_size": 14.4}}}]}